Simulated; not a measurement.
{"formula": "Bi5Os2O12", "space_group": "C2/m", "property": "band gap", "method": {"name": "HSE06, without phonons or spin–orbit coupling", "program": "dft", "known_error": "In our one test on a magnet of a 4d or 5d metal HSE06's gap was about 2 eV wider than the measured one, and in 44 magnetic insulators of 3d metals it missed by 0.7 eV on average."}, "notes": ["Whether the gap is direct is judged in the zone of the magnetic cell, which is twice as large as the crystal's primitive cell and folds its bands.", "Spin–orbit coupling, which is left out, may narrow or close this gap.", "In our tests on 266 insulators with bismuth, it took 0.45 eV off the gap in the median, and up to 1.7.", "HSE06 with spin–orbit coupling isn't set up here for magnets.", "An atomic sphere holds only a third to three quarters of a 4d or 5d ion's spin.", "The remaining notes are on the crystal's structure and ground state.", "The ground state's band edges weren't searched for again with spin–orbit coupling, so its gap with that may be too wide. The ground state's two gaps alone don't show whether spin–orbit coupling has inverted the bands.", "The magnetic orders were compared without spin–orbit coupling, which is strong on Os, and can change which is lowest.", "r²SCAN can choose the wrong magnetic order, or give one to a crystal that really has none."], "caution": "Some of these results are doubtful; see the notes after them.", "values": {"band_gap_eV": 0.87, "gap_type": "indirect", "least_direct_gap_eV": 1.02, "band_gap_with_spin_orbit_eV": null, "sizes_of_the_largest_moments_within_atomic_spheres_μB": {"Os": 0.73, "O": 0.1}}, "structure": {"cell": {"a": 13.167, "b": 5.716, "c": 7.9, "beta": 110.24}, "sites": [["Bi", "2a", 0, 0, 0], ["Bi", "4i", 0.3017, 0, 0.1543], ["Bi", "4i", 0.3063, 0, 0.6803], ["Os", "4h", 0, 0.2202, 0.5], ["O", "4i", 0.0097, 0, 0.3106], ["O", "4i", 0.4981, 0, 0.657], ["O", "8j", 0.1532, 0.2484, 0.0921], ["O", "8j", 0.1595, 0.2427, 0.6117]], "relaxed_in": "r²SCAN", "starting_structure": "a calculated one from the Alexandria database"}, "ground_state": {"method": "r²SCAN", "program": "dft", "energy_above_hull_meV_per_atom": 50, "band_gap_eV": 0.16, "band_gap_with_spin_orbit_eV": 0.07, "magnetic_order": "antiferromagnetic"}, "notes_on_the_results": {"notes": ["HSE06 can hold up moments and open a false gap in a compound of a 4d or 5d metal that is really a metal, as many ruthenates and molybdates are."]}, "run_times": {"this_property": ["HSE06 single point with band energies, 3 runs (38 atoms, 18 k-points, spin-polarised): from 2.3 min to 5.3 min (both of those: bands at 9 k-points) on 32 vCPUs (Intel Xeon), summing to 10 min.", "PBEsol+U single point, 4 runs (38 atoms, 6 k-points, spin-polarised): 17 s to 1.7 min each on 4 vCPUs (Intel Xeon), summing to 3.9 min.", "PBEsol+U search for the lowest filling of the orbitals (38 atoms, 6 k-points, spin-polarised, light settings): 16 min on 4 vCPUs (Intel Xeon).", "Together these used 6.7 vCPU-hours."]}}